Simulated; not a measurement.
{"formula": "SiSe2", "space_group": "I4/mcm", "property": "point defect", "of": {"defect": "As on Si's site"}, "method": {"name": "r²SCAN+rVV10 supercell at one k-point, searched from several starting structures in PBEsol, corrected for its size, and set against HSE06's band edges", "program": "VASP 6.6.1, with our DFT code for the band edges and the permittivity, and pydefect 0.10.1 for the correction"}, "notes": ["Charges from +1 to −1 were calculated, in a supercell of 48 atoms whose images lie 11.8 Å apart. There, at one mean-value k-point, away from Γ, VASP relaxed nine defect structures with PBEsol, and then, with r²SCAN+rVV10, the best at each charge that the defect held. A relaxation stops, often at its first step in the second functional, once it is predicted to gain under 4 meV more in the first or 8 meV in the second, and that gain is counted. One that runs out of steps may have up to 50 meV left. The size correction (after Kumagai and Oba) uses a static permittivity of 4.2 to 9.0 by axis.", "The remaining notes are on the crystal's structure and ground state.", "The gap in r²SCAN+rVV10 is typically 20 to 30% too narrow, by our tests."], "caution": "Some of these results are doubtful; see the notes after them.", "structure": {"cell": {"a": 7.822, "c": 5.91}, "sites": [["Si", "4b", 0, 0.5, 0.25], ["Se", "8h", 0.1573, 0.6573, 0]], "relaxed_in": "r²SCAN+rVV10", "starting_structure": "a calculated one from the Materials Project"}, "values": {"host_band_gap_eV": 2.5, "stable_charges": [1, 0, -1], "transition_levels": [{"charges": "+1/0", "above_valence_band_eV": 0.52, "below_conduction_band_eV": 1.98}, {"charges": "0/-1", "above_valence_band_eV": 1.38, "below_conduction_band_eV": 1.12}], "formation_energy_with_fermi_level_at_valence_band_top_eV": {"+1": 0.54, "0": 1.06, "-1": 2.44}, "formation_energy_with_fermi_level_in_mid_gap_eV": 1.06, "growth_for_these_energies": {"favours_the_defect": "most", "chemical_potentials_from_elements_at_0_K_eV": {"As": -0.34, "Si": -1.42}, "in_equilibrium_with": ["elemental Se", "solid As₂Se₃ from the Materials Project"]}, "unpaired_electrons": {"+1": 0, "0": 1, "-1": 0}, "capture_of_a_carrier": {"charge_before": -1, "captures": "hole", "zero_phonon_line_eV": 1.38, "relaxation_energy_eV": 0.46, "mean_phonon_energy_meV": 22, "huang_rhys_factor": null, "classical_barrier_to_nonradiative_capture_eV": 0.47, "emission_peak_if_radiative_eV": 0.92, "emission_width_at_300_K_eV": 0.37}}, "ground_state": {"method": "r²SCAN+rVV10", "program": "our DFT code", "energy_above_hull_meV_per_atom": 30, "magnetic_order": "none"}, "notes_on_the_results": {"notes": ["Aligned by the mean electrostatic potential, HSE06's valence-band top lies 0.35 eV below r²SCAN+rVV10's, and its conduction-band bottom 0.25 eV above r²SCAN+rVV10's, whose gap is 1.90 eV with the supercell's settings. Unless it is said below, a deep level stays put while those edges move, so its depth changes by that edge's shift.", "At a charge of +1, it has 4 Se at 2.34 Å, where Si had 4 Se at 2.28 Å. At a charge of 0, with one unpaired electron and 89% of the atoms' spin on four Se and one As, it has 4 Se at 2.43 to 2.47 Å, where Si had 4 Se at 2.28 Å. At a charge of −1, it has 4 Se at 2.44 to 2.67 Å, where Si had 4 Se at 2.28 Å, and lies 0.6 Å off the site, and one Se atom has moved 1.0 Å off its site.", "At a charge of −1 the defect can capture a hole from the valence-band top, which frees 1.38 eV. The atoms then move, by 12.3 amu^½ Å in mass-weighted distance, and give 0.46 eV to phonons, so the emission peaks at 0.92 eV. Of that relaxation, 0.08 eV is the correction for the cell's size, mostly for the ions' polarisation beyond it. The motion and its forces are only those within the cell. By the forces that set off that motion, the phonons' mean energy is 22 meV, and so the Huang–Rhys factor is 21. That makes the band 0.24 eV wide at half its height in the cold, and 0.37 eV at 300 K. The two states' parabolas cross 0.47 eV up, which is the classical barrier to capture without light. Any error in HSE06's gap passes into these energies. Stiff modes rule the phonons' mean energy, and far softer ones the atoms' motion, so that Huang–Rhys factor can't be trusted. In our tests in GaN, this method's emission peaks were 0.15 to 0.9 eV too low.", "With the Fermi level less than 0.06 eV below the conduction-band bottom its energy is below zero, so it would form until it had pushed the Fermi level back.", "Only the nearest neighbours are listed, so longer bonds may be left out. HSE06 often makes so wide a gap too narrow, by a few tenths of an eV or, in the widest, by over 2 eV, so levels may lie further from one edge or both than is given, and one just inside the true gap may be missed. The edges' error also passes into the formation energies of charged states, and of those with a shallow or localised carrier.", "The remaining notes are on the crystal's structure and ground state.", "The crystal lies 30 meV per atom above another structure of this formula, one built by analogy with a form of SiS₂, in space group P2_1/c, whose strongest bonds, judged by their lengths, form layers."], "on_the_method": {"known_error": "Twenty donors' levels were 0.15 eV from measured ones on average, but the seven deeper than 0.1 eV were 0.4 off and the worst 1.4; formation energies were 0.5 eV off for Schottky and Frenkel pairs, nearly all in halides, and a like calculation of neutral oxygen vacancies was 0.8 eV off."}}, "run_times": {"this_property": ["Our DFT code, r²SCAN single point, 2 runs (6 atoms): 5 s (45 k-points) and 7 s (256 k-points) on 4 vCPUs (AMD EPYC).", "Our DFT code, r²SCAN single point with band energies, 3 runs (6 atoms, 45 k-points): from 5 s (bands at 25 k-points) to 10 s (bands at 60 k-points) on 4 vCPUs (AMD EPYC), summing to 22 s.", "Our DFT code, HSE06 single point with band energies (6 atoms, 45 k-points, bands at 3 k-points): 19 s on 16 vCPUs (Intel Xeon).", "Our DFT code, r²SCAN single point with band energies (6 atoms, 5×5×5 k-mesh, bands at 4 k-points): 5 s on 4 vCPUs (Intel Xeon).", "Our DFT code, r²SCAN DFPT Γ-point phonons, permittivity and Born charges with their ground state (6 atoms, 96 k-points, further k-points of its own for the field's response): 21 s on 16 vCPUs (Intel Xeon).", "pydefect, finite-size charge corrections, 9 runs: 2 to 3 s each on 4 vCPUs (Intel Xeon), summing to 22 s.", "Its runs, timed or not, include those on the perfect crystal, and any on an element, but not those behind its hull of competing phases."]}}